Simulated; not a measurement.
{"series": "The resistance of grain boundaries in Co (fcc): symmetric tilt about [1-10]", "what_changes": "the tilt angle, which is 0° on (001). A member keeps its usual name, which may be another description of the same boundary.", "about": "These values are gathered from the members' own records, and the series may have further members that aren't given here. A pair of members is compared in the methods that have both. The methods disagree on it if two put it in opposite orders, each by more than any stated margin, and it's otherwise too close to tell if one is within that margin. Signs are counted likewise. A percentage is null where the mean size is within the margin. Agreement between methods doesn't show that they're right.", "quantities": [{"quantity": "the specific resistance at 300 K, in fΩ m²", "methods_and_checks": ["The resistance leaves out the perfect crystals' ballistic one. In a magnet each spin's resistance is found alone, and the two are combined in parallel. This method missed its lab check. As a share of what measured polycrystals show for each boundary crossed, which is itself uncertain by up to twofold, the median resistance of clean coincidence boundaries was about 90% in Al, 20% in Cu and 20% in Ni. Against less certain measurements it was about 50% in Au and 80% in Mo. Aluminium's coherent twin resisted 9 times as much as in its one measurement, in each of two programs. Earlier studies by this method missed too, as real boundaries in bulk metals resisted more than the calculated ones."], "members": [{"member": "Σ83 (119)[1-10] symmetric tilt boundary, at 17.9°"}, {"member": "Σ51 (117)[1-10] symmetric tilt boundary, at 22.8°"}, {"member": "Σ27 (115)[1-10] symmetric tilt boundary, at 31.6°"}, {"member": "Σ9 (114)[1-10] symmetric tilt boundary, at 38.9°"}, {"member": "Σ11 (113)[1-10] symmetric tilt boundary, at 50.5°"}, {"member": "Σ67 (337)[1-10] symmetric tilt boundary, at 62.4°"}, {"member": "Σ3 (112)[1-10] symmetric tilt boundary, at 70.5°"}, {"member": "Σ17 (223)[1-10] symmetric tilt boundary, at 86.6°"}, {"member": "Σ99 (557)[1-10] symmetric tilt boundary, at 90.6°"}, {"member": "Σ3 (111)[1-10] symmetric tilt boundary, at 109.5°"}, {"member": "Σ11 (332)[1-10] symmetric tilt boundary, at 129.5°"}, {"member": "Σ59 (553)[1-10] symmetric tilt boundary, at 134.0°"}, {"member": "Σ9 (221)[1-10] symmetric tilt boundary, at 141.1°"}, {"member": "Σ19 (331)[1-10] symmetric tilt boundary, at 153.5°"}, {"member": "Σ51 (551)[1-10] symmetric tilt boundary, at 163.9°"}, {"member": "Σ99 (771)[1-10] symmetric tilt boundary, at 168.5°"}]}]}